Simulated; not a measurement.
{"pair": "Ga–Cd", "atomic_numbers": [31, 48], "series": ["Short-range repulsion between Ga and another atom", "Short-range repulsion between Cd and another atom"], "about": "The energy of two neutral atoms as they're pushed together, over that of the separate atoms in the same method. It sets how an ion scatters and slows in plasma etching, sputtering and implantation. Each value is that of the lowest electronic state found with the nuclei at rest. A real collision can be too fast to stay in that state, and can eject electrons, and in a solid the neighbours change the last few eV.", "method": "All-electron calculations in PySCF, spin-unrestricted, with scalar relativity (spin-free X2C), Gaussian nuclei, density fitting and no spin–orbit coupling. The basis is Dyall's uncontracted all-electron triple-zeta one, to which we added even-tempered diffuse functions, and d and f functions in its gaps. It has no counterpoise correction. Of the functionals, r²SCAN is the main one, and only ωB97M-V has a term for dispersion.", "search": "At each distance r²SCAN searched the spins and the numbers of filled σ, π, δ and φ orbitals, in the like double-zeta basis, with real orbitals and the symmetry C2v. It moved one electron at a time, tried the neighbouring distances' configurations and orbitals, and tried opposite spins on the two atoms. The other methods ranked up to twelve of its configurations within 2 eV of its lowest, in that basis. Its own lowest few and each of theirs were then run in the triple-zeta basis, where each method gives its lowest. They all start from r²SCAN's orbitals, so they can miss a state that it puts higher or lacks, as where Hartree–Fock would part the two spins further, or slide into another of the same symmetry. No solution's stability was tested, so one may be a saddle point, and too high. For each free atom, up to eight within 2 eV were run in every method. A d-block atom was also run from every high-spin filling of its s and d orbitals, and of their hybrids. Under about 100 eV, Hartree–Fock then made a like search of its own for the pair, and gives the lower of its two results. MP2 and CCSD(T) weren't run on that search's states.", "correlated_methods": "CCSD(T) is unrestricted MP2 in the triple-zeta basis, plus the difference between CCSD(T) and MP2 in the double-zeta one, without its highest empty orbitals. For the pair it's the lowest over the configurations that are lowest in r²SCAN, ωB97M-V or MP2. A run with an amplitude over 0.6 has broken down, and isn't counted, for the pair or for an atom. CCSD(T) also needs the same Hartree–Fock determinant in both bases. So under 100 eV it isn't given where a jump in the difference between their MP2 correlation energies suggests otherwise, as at about 0.2% of points. MP2 and CCSD(T) correlate the outer 25 of the 79 electrons, and are given only at distances where a gap still lies between those and the rest. In MP2 tests of four heavy pairs that freeze shallow shells, that raised the repulsion by up to 4% at 20 to 110 eV, and by up to 16% at a few eV.", "formulas": "ZBL, Kr–C and Molière aren't calculations of this pair. They're the general screened Coulomb formulas that simulators of sputtering and implantation use, with the last two on Firsov's screening length, as in SDTrimSP's manual (Mutzke et al., report IPP 2019-02).", "numerical_checks": "A sample of 89 pairs was searched again, about twice as widely. Atoms with open d shells are the hardest to search, and there is one such atom in 39 of those pairs, and two in 14. Of the sample's 1845 distances, the second search was over 0.05 eV lower at 5 (at worst by 0.08 eV, for Mg–La at 2.2 Å, or 4% of its energy of 2.11 eV), and the first at 4 (at worst by 0.12 eV, for Br–Zr at 2 Å, or 7.1% of its energy of -1.67 eV). At 24 test geometries of 12 pairs, a much finer grid, exact integrals on the same density, and dropping fewer nearly dependent functions each moved r²SCAN's repulsion by at most 0.004 eV, and at most 0.7%.", "lab_check": "This sort of pair hasn't been checked against measurements, which we have only for pairs of noble gases. Pairs of noble gases missed our check against 26 curves of 14 pairs, which were fitted to the scattering of fast beams between 1954 and 1974, and mostly come from one review (Leonas, Sov. Phys. Usp. 15, 266 (1973)). At the middles of those curves, from 0.4 to 78 eV, r²SCAN's closest approach is off by a mean 5.4% (the mark was 5%, the signed mean is +3.7% and the worst 13%), CCSD(T)'s by 5.4% and the ZBL formula's by 9.7%. In its changes between pairs, of a mean 0.61 Å, r²SCAN is off by 21% (the mark was a third), with the right sign in 219 of the 222 over 0.1 Å.", "free_atoms_in_r²SCAN": {"Ga": {"spin": 1, "highest_filled_level_eV": -3.18}, "Cd": {"spin": 0, "highest_filled_level_eV": -5.84}}, "energies_eV": [{"distance_Å": 0.3, "r²SCAN": 9216.3, "LDA": 9194.0, "PBE0": 9211.6, "ωB97M-V": 9216.6, "Hartree–Fock": 9227.4, "ZBL": 9369.9, "Kr–C": 9027.0, "Molière": 9511.6}, {"distance_Å": 0.35, "r²SCAN": 6166.8, "LDA": 6148.6, "PBE0": 6162.7, "ωB97M-V": 6167.2, "Hartree–Fock": 6173.9, "ZBL": 6295.1, "Kr–C": 6068.0, "Molière": 6679.1}, {"distance_Å": 0.4, "r²SCAN": 4317.4, "LDA": 4302.3, "PBE0": 4314.3, "ωB97M-V": 4318.1, "Hartree–Fock": 4323.4, "ZBL": 4376.3, "Kr–C": 4210.3, "Molière": 4838.5}, {"distance_Å": 0.45, "r²SCAN": 3105.2, "LDA": 3093.3, "PBE0": 3103.5, "ωB97M-V": 3106.4, "Hartree–Fock": 3112.6, "ZBL": 3126.8, "Kr–C": 2996.9, "Molière": 3584.0}, {"distance_Å": 0.5, "r²SCAN": 2210.8, "LDA": 2201.7, "PBE0": 2209.4, "ωB97M-V": 2211.9, "Hartree–Fock": 2214.6, "ZBL": 2284.4, "Kr–C": 2178.9, "Molière": 2698.6}, {"distance_Å": 0.6, "r²SCAN": 1181.8, "LDA": 1175.8, "PBE0": 1181.4, "ωB97M-V": 1183.0, "Hartree–Fock": 1184.4, "ZBL": 1284.7, "Kr–C": 1212.1, "Molière": 1583.9}, {"distance_Å": 0.7, "r²SCAN": 689.3, "LDA": 684.8, "PBE0": 689.3, "ωB97M-V": 690.5, "Hartree–Fock": 692.2, "ZBL": 761.4, "Kr–C": 710.7, "Molière": 959.7}, {"distance_Å": 0.8, "r²SCAN": 425.2, "LDA": 421.6, "PBE0": 425.5, "ωB97M-V": 426.4, "Hartree–Fock": 428.5, "MP2": 427.9, "CCSD(T)": 428.1, "ZBL": 469.1, "Kr–C": 433.2, "Molière": 594.4}, {"distance_Å": 0.9, "r²SCAN": 269.4, "LDA": 266.4, "PBE0": 270.0, "ωB97M-V": 270.6, "Hartree–Fock": 273.2, "MP2": 271.4, "CCSD(T)": 271.8, "ZBL": 298.0, "Kr–C": 271.9, "Molière": 374.2}, {"distance_Å": 1.0, "r²SCAN": 170.6, "LDA": 168.3, "PBE0": 171.3, "ωB97M-V": 172.1, "Hartree–Fock": 174.4, "MP2": 171.5, "CCSD(T)": 172.4, "ZBL": 194.1, "Kr–C": 174.3, "Molière": 238.5}, {"distance_Å": 1.1, "r²SCAN": 106.7, "LDA": 105.0, "PBE0": 107.3, "ωB97M-V": 107.9, "Hartree–Fock": 109.1, "MP2": 107.0, "CCSD(T)": 107.7, "ZBL": 129.2, "Kr–C": 113.6, "Molière": 153.6}, {"distance_Å": 1.2, "r²SCAN": 67.31, "LDA": 66.14, "PBE0": 67.94, "ωB97M-V": 68.44, "Hartree–Fock": 69.11, "MP2": 67.35, "CCSD(T)": 68.0, "ZBL": 87.65, "Kr–C": 75.01, "Molière": 99.73}, {"distance_Å": 1.3, "r²SCAN": 43.05, "LDA": 42.19, "PBE0": 43.67, "ωB97M-V": 44.1, "Hartree–Fock": 44.53, "MP2": 43.05, "CCSD(T)": 43.64, "ZBL": 60.52, "Kr–C": 50.01, "Molière": 65.21}, {"distance_Å": 1.4, "r²SCAN": 27.93, "LDA": 26.99, "PBE0": 28.52, "ωB97M-V": 28.89, "Hartree–Fock": 29.24, "MP2": 27.94, "CCSD(T)": 28.48, "ZBL": 42.46, "Kr–C": 33.6, "Molière": 42.89}, {"distance_Å": 1.5, "r²SCAN": 18.25, "LDA": 17.29, "PBE0": 18.76, "ωB97M-V": 18.99, "Hartree–Fock": 19.55, "MP2": 18.25, "CCSD(T)": 18.7, "ZBL": 30.23, "Kr–C": 22.73, "Molière": 28.36}, {"distance_Å": 1.6, "r²SCAN": 11.87, "LDA": 11.02, "PBE0": 12.35, "ωB97M-V": 12.57, "Hartree–Fock": 13.31, "MP2": 11.95, "CCSD(T)": 12.31, "ZBL": 21.81, "Kr–C": 15.45, "Molière": 18.83}, {"distance_Å": 1.8, "r²SCAN": 4.913, "LDA": 4.232, "PBE0": 5.313, "ωB97M-V": 5.505, "Hartree–Fock": 6.54, "MP2": 5.001, "CCSD(T)": 5.346, "ZBL": 11.76, "Kr–C": 7.236, "Molière": 8.399}, {"distance_Å": 2.0, "r²SCAN": 1.808, "LDA": 1.263, "PBE0": 2.126, "ωB97M-V": 2.306, "Hartree–Fock": 3.237, "MP2": 1.938, "CCSD(T)": 2.201, "ZBL": 6.596, "Kr–C": 3.434, "Molière": 3.793}, {"distance_Å": 2.2, "r²SCAN": 0.414, "LDA": -0.022, "PBE0": 0.659, "ωB97M-V": 0.829, "Hartree–Fock": 1.569, "MP2": 0.576, "CCSD(T)": 0.761, "ZBL": 3.816, "Kr–C": 1.647, "Molière": 1.73}, {"distance_Å": 2.4, "r²SCAN": -0.181, "LDA": -0.534, "PBE0": 0.004, "ωB97M-V": 0.162, "Hartree–Fock": 0.753, "MP2": 0.007, "CCSD(T)": 0.119, "ZBL": 2.261, "Kr–C": 0.797, "Molière": 0.796}, {"distance_Å": 2.6, "r²SCAN": -0.394, "LDA": -0.686, "PBE0": -0.258, "ωB97M-V": -0.118, "Hartree–Fock": 0.363, "MP2": 0.04, "CCSD(T)": -0.108, "ZBL": 1.365, "Kr–C": 0.388, "Molière": 0.369}], "closest_approach": {"about": "The turning point of a head-on collision with that energy in the centre-of-mass frame, by interpolating each method's energies.", "values": [{"energy_eV": 1, "distance_Å": {"r²SCAN": 2.095, "LDA": 2.03, "PBE0": 2.137, "ωB97M-V": 2.167, "Hartree–Fock": 2.323, "MP2": 2.123, "CCSD(T)": 2.154, "ZBL": 2.726, "Kr–C": 2.337, "Molière": 2.341}, "formulas'_errors_in_%_of_r²SCAN's_distance": {"ZBL": 30.1, "Kr–C": 11.6, "Molière": 11.7}, "of_the_methods_but_Hartree–Fock": {"spread_in_%_of_r²SCAN's_distance": 6.6, "against_ZBL": "all stop the atoms closer together"}}, {"energy_eV": 3, "distance_Å": {"r²SCAN": 1.903, "LDA": 1.864, "PBE0": 1.928, "ωB97M-V": 1.942, "Hartree–Fock": 2.021, "MP2": 1.912, "CCSD(T)": 1.933, "ZBL": 2.291, "Kr–C": 2.037, "Molière": 2.059}, "formulas'_errors_in_%_of_r²SCAN's_distance": {"ZBL": 20.4, "Kr–C": 7.0, "Molière": 8.2}, "of_the_methods_but_Hartree–Fock": {"spread_in_%_of_r²SCAN's_distance": 4.1, "against_ZBL": "all stop the atoms closer together"}}, {"energy_eV": 10, "distance_Å": {"r²SCAN": 1.64, "LDA": 1.621, "PBE0": 1.65, "ωB97M-V": 1.655, "Hartree–Fock": 1.679, "MP2": 1.641, "CCSD(T)": 1.65, "ZBL": 1.855, "Kr–C": 1.714, "Molière": 1.756}, "formulas'_errors_in_%_of_r²SCAN's_distance": {"ZBL": 13.1, "Kr–C": 4.6, "Molière": 7.1}, "of_the_methods_but_Hartree–Fock": {"spread_in_%_of_r²SCAN's_distance": 2.1, "against_ZBL": "all stop the atoms closer together"}}, {"energy_eV": 30, "distance_Å": {"r²SCAN": 1.383, "LDA": 1.376, "PBE0": 1.388, "ωB97M-V": 1.391, "Hartree–Fock": 1.394, "MP2": 1.383, "CCSD(T)": 1.388, "ZBL": 1.502, "Kr–C": 1.429, "Molière": 1.486}, "formulas'_errors_in_%_of_r²SCAN's_distance": {"ZBL": 8.6, "Kr–C": 3.3, "Molière": 7.4}, "of_the_methods_but_Hartree–Fock": {"spread_in_%_of_r²SCAN's_distance": 1.1, "against_ZBL": "all stop the atoms closer together"}}, {"energy_eV": 100, "distance_Å": {"r²SCAN": 1.114, "LDA": 1.111, "PBE0": 1.115, "ωB97M-V": 1.117, "Hartree–Fock": 1.119, "MP2": 1.114, "CCSD(T)": 1.116, "ZBL": 1.165, "Kr–C": 1.13, "Molière": 1.199}, "formulas'_errors_in_%_of_r²SCAN's_distance": {"ZBL": 4.6, "Kr–C": 1.5, "Molière": 7.7}, "of_the_methods_but_Hartree–Fock": {"spread_in_%_of_r²SCAN's_distance": 0.5, "against_ZBL": "all stop the atoms closer together"}}, {"energy_eV": 300, "distance_Å": {"r²SCAN": 0.876, "LDA": 0.874, "PBE0": 0.877, "ωB97M-V": 0.877, "Hartree–Fock": 0.879, "MP2": 0.878, "CCSD(T)": 0.878, "ZBL": 0.898, "Kr–C": 0.878, "Molière": 0.949}, "formulas'_errors_in_%_of_r²SCAN's_distance": {"ZBL": 2.5, "Kr–C": 0.2, "Molière": 8.3}, "of_the_methods_but_Hartree–Fock": {"spread_in_%_of_r²SCAN's_distance": 0.5, "against_ZBL": "all stop the atoms closer together"}}, {"energy_eV": 1000, "distance_Å": {"r²SCAN": 0.63, "LDA": 0.629, "PBE0": 0.63, "ωB97M-V": 0.63, "Hartree–Fock": 0.63, "ZBL": 0.647, "Kr–C": 0.635, "Molière": 0.692}, "formulas'_errors_in_%_of_r²SCAN's_distance": {"ZBL": 2.7, "Kr–C": 0.9, "Molière": 9.8}, "of_the_methods_but_Hartree–Fock": {"spread_in_%_of_r²SCAN's_distance": 0.2, "against_ZBL": "all stop the atoms closer together"}}, {"energy_eV": 3000, "distance_Å": {"r²SCAN": 0.4551, "LDA": 0.4546, "PBE0": 0.4551, "ωB97M-V": 0.4552, "Hartree–Fock": 0.4555, "ZBL": 0.4564, "Kr–C": 0.4498, "Molière": 0.4811}, "formulas'_errors_in_%_of_r²SCAN's_distance": {"ZBL": 0.3, "Kr–C": -1.2, "Molière": 5.7}, "of_the_methods_but_Hartree–Fock": {"spread_in_%_of_r²SCAN's_distance": 0.1, "against_ZBL": "all stop the atoms closer together"}}]}, "momentum_transfer_cross_section": {"about": "The classical scattering integral of 1 − cos θ over the impact area, at that energy in the centre-of-mass frame, by our own quadrature. A calculated curve counts only where it's positive, so the pair's attraction is left out. The nuclear stopping is the energy that the moving atom loses to one at rest, integrated over the impact area, and so is that area times half its loss in a head-on collision. It's for the elements' mean masses, and leaves out electronic stopping.", "values": [{"energy_eV": 100, "area_Å²": {"r²SCAN": 4.45, "LDA": 4.43, "PBE0": 4.46, "ωB97M-V": 4.47, "Hartree–Fock": 4.47, "MP2": 4.45, "CCSD(T)": 4.46, "ZBL": 4.97, "Kr–C": 4.64, "Molière": 5.15}, "formulas'_errors_in_%_of_r²SCAN's_area": {"ZBL": 11.7, "Kr–C": 4.2, "Molière": 15.7}, "nuclear_stopping": {"Ga on Cd": {"energy_in_the_laboratory_eV": 162, "eV_Å²": {"r²SCAN": 341.0, "ZBL": 380.0}}, "Cd on Ga": {"energy_in_the_laboratory_eV": 261, "eV_Å²": {"r²SCAN": 549.0, "ZBL": 613.0}}}}, {"energy_eV": 300, "area_Å²": {"r²SCAN": 2.86, "LDA": 2.85, "PBE0": 2.86, "ωB97M-V": 2.87, "Hartree–Fock": 2.88, "MP2": 2.87, "CCSD(T)": 2.87, "ZBL": 3.03, "Kr–C": 2.89, "Molière": 3.32}, "formulas'_errors_in_%_of_r²SCAN's_area": {"ZBL": 5.7, "Kr–C": 0.8, "Molière": 16.1}, "nuclear_stopping": {"Ga on Cd": {"energy_in_the_laboratory_eV": 486, "eV_Å²": {"r²SCAN": 657.0, "ZBL": 695.0}}, "Cd on Ga": {"energy_in_the_laboratory_eV": 784, "eV_Å²": {"r²SCAN": 1060.0, "ZBL": 1120.0}}}}, {"energy_eV": 1000, "area_Å²": {"r²SCAN": 1.55, "LDA": 1.54, "PBE0": 1.55, "ωB97M-V": 1.55, "Hartree–Fock": 1.55, "ZBL": 1.63, "Kr–C": 1.57, "Molière": 1.86}, "formulas'_errors_in_%_of_r²SCAN's_area": {"ZBL": 5.1, "Kr–C": 1.2, "Molière": 19.9}, "nuclear_stopping": {"Ga on Cd": {"energy_in_the_laboratory_eV": 1620, "eV_Å²": {"r²SCAN": 1190.0, "ZBL": 1250.0}}, "Cd on Ga": {"energy_in_the_laboratory_eV": 2612, "eV_Å²": {"r²SCAN": 1910.0, "ZBL": 2010.0}}}}, {"energy_eV": 3000, "area_Å²": {"r²SCAN": 0.822, "LDA": 0.819, "PBE0": 0.821, "ωB97M-V": 0.822, "Hartree–Fock": 0.822, "ZBL": 0.846, "Kr–C": 0.82, "Molière": 0.96}, "formulas'_errors_in_%_of_r²SCAN's_area": {"ZBL": 3.0, "Kr–C": -0.2, "Molière": 16.9}, "nuclear_stopping": {"Ga on Cd": {"energy_in_the_laboratory_eV": 4861, "eV_Å²": {"r²SCAN": 1890.0, "ZBL": 1940.0}}, "Cd on Ga": {"energy_in_the_laboratory_eV": 7837, "eV_Å²": {"r²SCAN": 3040.0, "ZBL": 3130.0}}}}]}, "electronic_states": {"about": "In r²SCAN. The screening is the energy as a share of the bare nuclei's repulsion. The spin is the excess of electrons with one spin over those with the other, or 2S. Where S² is well over S(S + 1), the determinant mixes several spin states, and its spin needn't be the true ground state's. Other methods' spins are given where their lowest configuration's differs. A dipole is positive if the second atom's end is. The next configuration's energy is over the lowest's, and is given only where one that was run lies within 1 eV. It has to differ in its numbers of σ, π, δ or φ electrons, or of doubly filled orbitals.", "values": [{"distance_Å": 0.3, "screening": 0.129, "electrons": "30 σ, 33 π, 12 δ, 4 φ", "spin": 1, "S²": 0.83, "highest_filled_level_eV": -2.92, "dipole_D": -1.46, "next_configuration_eV": 0.46, "starts_tried": 17}, {"distance_Å": 0.35, "screening": 0.101, "electrons": "30 σ, 36 π, 12 δ, 1 φ", "spin": 1, "S²": 0.75, "highest_filled_level_eV": -2.07, "dipole_D": 0.06, "starts_tried": 11}, {"distance_Å": 0.4, "screening": 0.0806, "electrons": "31 σ, 36 π, 12 δ", "spin": 1, "S²": 0.75, "highest_filled_level_eV": -3.33, "dipole_D": -0.84, "starts_tried": 10}, {"distance_Å": 0.45, "screening": 0.0652, "electrons": "31 σ, 36 π, 12 δ", "spin": 1, "S²": 0.76, "highest_filled_level_eV": -6.59, "dipole_D": -0.15, "starts_tried": 7}, {"distance_Å": 0.5, "screening": 0.0516, "electrons": "32 σ, 35 π, 12 δ", "spin": 1, "S²": 0.76, "highest_filled_level_eV": -5.64, "dipole_D": -1.36, "starts_tried": 6}, {"distance_Å": 0.6, "screening": 0.0331, "electrons": "32 σ, 35 π, 12 δ", "spin": 1, "S²": 0.76, "highest_filled_level_eV": -4.94, "dipole_D": -1.84, "starts_tried": 6}, {"distance_Å": 0.7, "screening": 0.0225, "electrons": "32 σ, 35 π, 12 δ", "spin": 1, "S²": 0.76, "highest_filled_level_eV": -5.28, "dipole_D": -2.02, "starts_tried": 6}, {"distance_Å": 0.8, "screening": 0.0159, "electrons": "32 σ, 35 π, 12 δ", "spin": 1, "S²": 0.76, "highest_filled_level_eV": -5.9, "dipole_D": -1.41, "next_configuration_eV": 0.84, "starts_tried": 6}, {"distance_Å": 0.9, "screening": 0.0113, "electrons": "32 σ, 35 π, 12 δ", "spin": 1, "S²": 0.76, "highest_filled_level_eV": -5.67, "dipole_D": -0.62, "starts_tried": 12}, {"distance_Å": 1.0, "screening": 0.00796, "electrons": "33 σ, 34 π, 12 δ", "spin": 3, "S²": 3.75, "highest_filled_level_eV": -5.22, "dipole_D": -0.8, "next_configuration_eV": 0.78, "starts_tried": 14}, {"distance_Å": 1.1, "screening": 0.00548, "electrons": "33 σ, 34 π, 12 δ", "spin": 3, "S²": 3.76, "highest_filled_level_eV": -5.52, "dipole_D": -0.32, "starts_tried": 11}, {"distance_Å": 1.2, "screening": 0.00377, "electrons": "33 σ, 34 π, 12 δ", "spin": 3, "S²": 3.76, "highest_filled_level_eV": -5.26, "dipole_D": -0.08, "next_configuration_eV": 0.84, "starts_tried": 11}, {"distance_Å": 1.3, "screening": 0.00261, "electrons": "33 σ, 34 π, 12 δ", "spin": 3, "S²": 3.76, "highest_filled_level_eV": -5.05, "dipole_D": 0.08, "next_configuration_eV": 0.47, "starts_tried": 11}, {"distance_Å": 1.4, "screening": 0.00182, "electrons": "33 σ, 34 π, 12 δ", "spin": 3, "S²": 3.76, "highest_filled_level_eV": -4.87, "dipole_D": 0.24, "spin_in_other_methods": {"LDA": 1, "ωB97M-V": 1}, "next_configuration_eV": 0.16, "starts_tried": 13}, {"distance_Å": 1.5, "screening": 0.00128, "electrons": "34 σ, 33 π, 12 δ", "spin": 1, "S²": 0.76, "highest_filled_level_eV": -4.64, "dipole_D": -0.11, "spin_in_other_methods": {"Hartree–Fock": 3}, "next_configuration_eV": 0.1, "starts_tried": 12}, {"distance_Å": 1.6, "screening": 0.000887, "electrons": "34 σ, 33 π, 12 δ", "spin": 1, "S²": 0.76, "highest_filled_level_eV": -4.49, "dipole_D": 0.05, "spin_in_other_methods": {"Hartree–Fock": 3}, "next_configuration_eV": 0.34, "starts_tried": 12}, {"distance_Å": 1.8, "screening": 0.000413, "electrons": "34 σ, 33 π, 12 δ", "spin": 1, "S²": 0.76, "highest_filled_level_eV": -4.23, "dipole_D": 0.31, "spin_in_other_methods": {"Hartree–Fock": 3}, "next_configuration_eV": 0.77, "starts_tried": 12}, {"distance_Å": 2.0, "screening": 0.000169, "electrons": "34 σ, 33 π, 12 δ", "spin": 1, "S²": 0.76, "highest_filled_level_eV": -4.01, "dipole_D": 0.49, "starts_tried": 12}, {"distance_Å": 2.2, "screening": 4.25e-05, "electrons": "34 σ, 33 π, 12 δ", "spin": 1, "S²": 0.76, "highest_filled_level_eV": -3.82, "dipole_D": 0.59, "starts_tried": 12}, {"distance_Å": 2.4, "screening": -2.03e-05, "electrons": "34 σ, 33 π, 12 δ", "spin": 1, "S²": 0.76, "highest_filled_level_eV": -3.65, "dipole_D": 0.63, "next_configuration_eV": 0.77, "starts_tried": 12}, {"distance_Å": 2.6, "screening": -4.78e-05, "electrons": "34 σ, 33 π, 12 δ", "spin": 1, "S²": 0.76, "highest_filled_level_eV": -3.51, "dipole_D": 0.64, "next_configuration_eV": 0.54, "starts_tried": 12}]}, "convergence_with_the_basis": [{"distance_Å": 0.45, "r²SCAN_eV": {"double_zeta": 3147.2, "triple_zeta": 3105.2, "quadruple_zeta": 3098.2}, "triple_over_quadruple_in_%": 0.2}, {"distance_Å": 0.9, "r²SCAN_eV": {"double_zeta": 272.7, "triple_zeta": 269.4, "quadruple_zeta": 268.5}, "triple_over_quadruple_in_%": 0.3}, {"distance_Å": 1.4, "r²SCAN_eV": {"double_zeta": 28.21, "triple_zeta": 27.93, "quadruple_zeta": 27.83}, "triple_over_quadruple_in_%": 0.4}, {"distance_Å": 2.0, "r²SCAN_eV": {"double_zeta": 1.866, "triple_zeta": 1.808, "quadruple_zeta": 1.797}, "triple_over_quadruple_in_%": 0.6}], "against_VASP": {"about": "How close VASP's PAW files can come. These are other runs than those above: r²SCAN without spin and with Fermi smearing of 0.3 eV, for the pair and its atoms, so that both codes treat spin and occupations alike. The values are free energies. VASP had its PBE-made files, a cubic box of 11 Å and the stated cutoff. Its error is against PySCF with all electrons, and includes those of its frozen cores, its overlapping spheres, its cutoff and its box, and that of PySCF's basis. The box's reached 3.5% in tests with Cs, at 3 eV. VASP's error is given as a percentage only where the all-electron repulsion is over 3 eV. A null is a run that didn't converge or finish, as VASP's may not where its spheres overlap far.", "values": [{"distance_Å": 1.0, "all_electrons_eV": 171.1, "VASP_eV": {"Ga and Cd at 400 eV": 75.61, "Ga_d and Cd at 400 eV": 157.7, "Ga_sv_GW and Cd_sv_GW at 900 eV": 180.7}, "error_in_%": {"Ga and Cd at 400 eV": -55.8, "Ga_d and Cd at 400 eV": -7.8, "Ga_sv_GW and Cd_sv_GW at 900 eV": 5.7}}, {"distance_Å": 1.1, "all_electrons_eV": 107.3, "VASP_eV": {"Ga and Cd at 400 eV": 50.79, "Ga_d and Cd at 400 eV": 100.2, "Ga_sv_GW and Cd_sv_GW at 900 eV": 107.5}, "error_in_%": {"Ga and Cd at 400 eV": -52.7, "Ga_d and Cd at 400 eV": -6.6, "Ga_sv_GW and Cd_sv_GW at 900 eV": 0.2}}, {"distance_Å": 1.2, "all_electrons_eV": 67.82, "VASP_eV": {"Ga and Cd at 400 eV": 34.81, "Ga_d and Cd at 400 eV": 64.38, "Ga_sv_GW and Cd_sv_GW at 900 eV": 66.96}, "error_in_%": {"Ga and Cd at 400 eV": -48.7, "Ga_d and Cd at 400 eV": -5.1, "Ga_sv_GW and Cd_sv_GW at 900 eV": -1.3}}, {"distance_Å": 1.3, "all_electrons_eV": 43.36, "VASP_eV": {"Ga and Cd at 400 eV": 24.55, "Ga_d and Cd at 400 eV": 41.86, "Ga_sv_GW and Cd_sv_GW at 900 eV": 43.02}, "error_in_%": {"Ga and Cd at 400 eV": -43.4, "Ga_d and Cd at 400 eV": -3.5, "Ga_sv_GW and Cd_sv_GW at 900 eV": -0.8}}, {"distance_Å": 1.4, "all_electrons_eV": 28.0, "VASP_eV": {"Ga and Cd at 400 eV": 17.75, "Ga_d and Cd at 400 eV": 27.49, "Ga_sv_GW and Cd_sv_GW at 900 eV": 27.99}, "error_in_%": {"Ga and Cd at 400 eV": -36.6, "Ga_d and Cd at 400 eV": -1.8, "Ga_sv_GW and Cd_sv_GW at 900 eV": 0.0}}, {"distance_Å": 1.5, "all_electrons_eV": 18.19, "VASP_eV": {"Ga and Cd at 400 eV": 12.97, "Ga_d and Cd at 400 eV": 18.17, "Ga_sv_GW and Cd_sv_GW at 900 eV": 18.27}, "error_in_%": {"Ga and Cd at 400 eV": -28.7, "Ga_d and Cd at 400 eV": -0.1, "Ga_sv_GW and Cd_sv_GW at 900 eV": 0.5}}, {"distance_Å": 1.6, "all_electrons_eV": 11.83, "VASP_eV": {"Ga and Cd at 400 eV": 9.394, "Ga_d and Cd at 400 eV": 12.02, "Ga_sv_GW and Cd_sv_GW at 900 eV": 11.91}, "error_in_%": {"Ga and Cd at 400 eV": -20.6, "Ga_d and Cd at 400 eV": 1.6, "Ga_sv_GW and Cd_sv_GW at 900 eV": 0.7}}, {"distance_Å": 1.8, "all_electrons_eV": 4.886, "VASP_eV": {"Ga and Cd at 400 eV": 4.497, "Ga_d and Cd at 400 eV": 5.092, "Ga_sv_GW and Cd_sv_GW at 900 eV": 4.91}, "error_in_%": {"Ga and Cd at 400 eV": -8.0, "Ga_d and Cd at 400 eV": 4.2, "Ga_sv_GW and Cd_sv_GW at 900 eV": 0.5}}, {"distance_Å": 2.0, "all_electrons_eV": 1.789, "VASP_eV": {"Ga and Cd at 400 eV": 1.73, "Ga_d and Cd at 400 eV": 1.874, "Ga_sv_GW and Cd_sv_GW at 900 eV": 1.793}}, {"distance_Å": 2.2, "all_electrons_eV": 0.397, "VASP_eV": {"Ga and Cd at 400 eV": 0.374, "Ga_d and Cd at 400 eV": 0.425, "Ga_sv_GW and Cd_sv_GW at 900 eV": 0.4}}]}, "run_times": ["a free atom's levels in PySCF, in r²SCAN and then Hartree–Fock, to choose its frozen core, 2 runs (1 atoms): 3 s each on 16 vCPUs (AMD EPYC).", "all-electron runs of a free atom in PySCF: a search of its configurations in r²SCAN, and then LDA, PBE0, ωB97M-V, Hartree–Fock, MP2 and CCSD(T), 2 runs (1 atoms): 19 to 23 s each on 16 vCPUs (AMD EPYC, Intel Xeon).", "all-electron runs of the pair at each distance in PySCF: a search of its configurations in r²SCAN, and then LDA, PBE0, ωB97M-V, Hartree–Fock, MP2 and CCSD(T) (2 atoms): 2,678 s on 32 vCPUs (AMD EPYC).", "a search of the pair's configurations, in all-electron Hartree–Fock in PySCF (2 atoms): 1,497 s on 16 vCPUs (AMD EPYC).", "all-electron r²SCAN single points without spin in PySCF, of the pair and its atoms (2 atoms): 136 s on 16 vCPUs (AMD EPYC)."]}